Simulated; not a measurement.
{"formula": "NaNiTc2O8", "space_group": "C2/m", "property": "magnetocrystalline anisotropy and orbital moments", "method": {"name": "r²SCAN with spin–orbit coupling, by second variation with a local stand-in for r²SCAN's exchange–correlation kernel in the spins' response", "program": "dft", "known_error": "On 20 ferromagnetic metals in our tests, given their measured structures and orders, it had the measured easy direction for 15 and the anisotropy constant within a factor of two for 10, but another order can reverse its sign."}, "notes": ["The finest k-mesh has 1,960 points, with 102 empty bands and a smearing of 0.1 eV.", "The remaining notes are on the crystal's structure and ground state.", "r²SCAN+U can choose the wrong magnetic order, or give one to a crystal that really has none.", "With a U, an order of the d orbitals can distort a crystal far more than it really does."], "caution": "The crystal's structure or ground state is in some doubt; see the notes after the results.", "values": {"anisotropy_constant_MJ_per_m3": null}, "structure": {"cell": {"a": 8.783, "b": 5.715, "c": 6.818, "beta": 90.37}, "sites": [["Na", "2a", 0, 0, 0], ["Ni", "2c", 0, 0, 0.5], ["Tc", "4i", 0.3596, 0, 0.7346], ["O", "4i", 0.2258, 0, 0.5466], ["O", "4i", 0.266, 0, 0.9528], ["O", "8j", 0.0258, 0.2488, 0.2842]], "relaxed_in": "r²SCAN+U (U = 2.4 eV on Ni)", "starting_structure": "a calculated one from the Alexandria database"}, "ground_state": {"method": "r²SCAN+U", "program": "dft", "energy_above_hull_meV_per_atom": 57, "magnetic_order": "ferromagnetic"}, "notes_on_the_results": {"notes": ["None of the figures below is given as a value, since it is an oxide or a halide that comes out as a metal, which is often false and then spoils the anisotropy.", "Spin–orbit coupling is added to the collinear state by second variation. In r²SCAN the spin moments within atomic spheres are Ni 1.47, Tc −0.15 μB. This calculation leaves out the U, so its moments and gap differ from the ground state's. The net spin moment gives μ₀M = 0.07 T.", "The easiest direction comes out as [1 0 0.79]. Spins along b cost 0.291 meV per magnetic atom more, and along [−0.47 0 1], the hardest, 0.397. The barrier between the first two is K = 0.273 MJ/m³, to within about 0.024 from the k-points and their smearing.", "Orbital moments within atomic spheres, in second variation, with the spins along [1 0 0.79] and then along b, and positive where parallel to the atom's spin: Ni 0.077 and 0.077; Tc −0.017 and −0.008 μB.", "The remaining notes are on the crystal's structure and ground state.", "The crystal's relaxation moved far from the starting structure.", "The crystal's relaxation began in space group P-3m1 with 12 atoms in the primitive cell, and didn't keep that symmetry.", "The crystal comes out as a metal with its U, which suits insulators: a U favours moments, and an order of charges or orbitals that would open a gap can be missed."]}, "run_times": {"this_property": ["r²SCAN single point with force-theorem magnetic anisotropy, 2 runs (12 atoms, 245 k-points, spin-polarised): 65 s and 3.5 min (1,960-point k-mesh for the non-self-consistent bands) on 16 vCPUs (Intel Xeon).", "pymatgen, Ewald sums of magnetic dipoles: 1 s on 4 vCPUs (AMD EPYC).", "Together these used 74 vCPU-minutes."]}}